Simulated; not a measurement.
{"formula": "ZrNbAl6", "space_group": "P4/mmm", "property": "electric field gradients and quadrupole couplings", "method": {"name": "r²SCAN", "program": "dft", "known_error": "In our tests on 74 crystals, 83 quadrupole couplings of various elements lay typically 10% from the measured ones, and within 25% four times in five, though small ones can be far off."}, "notes": ["The gradients are for atoms at rest. Vzz is the tensor's principal value of largest size. A coupling is the size of eQVzz/h, for the isotope's tabulated quadrupole moment Q (Stone, IAEA, INDC(NDS)-0833, 2021). A site's number counts its element's sites in the structure's order."], "caution": "Some of these results are doubtful; see the notes after them.", "values": {"sites": {"Zr": {"Vzz_1e21_V_per_m2": -3.22, "asymmetry": 0.0, "isotope": "91Zr", "quadrupole_coupling_size_MHz": 13.7, "highest_NQR_line_MHz": 4.11}, "Nb": {"Vzz_1e21_V_per_m2": -9.16, "asymmetry": 0.0, "isotope": "93Nb", "quadrupole_coupling_size_MHz": 70.8, "highest_NQR_line_MHz": 11.8}, "Al1": {"Vzz_1e21_V_per_m2": 3.65, "asymmetry": 0.0, "Vzz_axis": "along c", "isotope": "27Al", "quadrupole_coupling_size_MHz": 13.0, "highest_NQR_line_MHz": 3.89}, "Al2": {"Vzz_1e21_V_per_m2": 3.9, "asymmetry": 0.0, "Vzz_axis": "along c", "isotope": "27Al", "quadrupole_coupling_size_MHz": 13.8, "highest_NQR_line_MHz": 4.15}, "Al3": {"Vzz_1e21_V_per_m2": -1.22, "asymmetry": 0.35, "Vzz_axis": "along c", "isotope": "27Al", "quadrupole_coupling_size_MHz": 4.33, "highest_NQR_line_MHz": 1.27}}}, "structure": {"cell": {"a": 3.883, "c": 8.804}, "sites": [["Zr", "1a", 0, 0, 0], ["Nb", "1d", 0.5, 0.5, 0.5], ["Al", "1b", 0, 0, 0.5], ["Al", "1c", 0.5, 0.5, 0], ["Al", "4i", 0, 0.5, 0.2562]], "relaxed_in": "r²SCAN", "starting_structure": "a calculated one from the Materials Project"}, "ground_state": {"method": "r²SCAN", "program": "dft", "energy_above_hull_meV_per_atom": 22, "magnetic_order": "none"}, "notes_on_the_results": {"notes": ["By Löwdin's projections, Al1's p orbital along the axis of Vzz holds 0.54 electrons, and the two across it 0.73 each on average; Al2's p orbital along the axis of Vzz holds 0.54 electrons, and the two across it 0.75 each on average; Al3's p orbital along the axis of Vzz holds 0.81 electrons, and the two across it 0.71 each on average. These counts move charge from anions to cations, so they compare only between sites with like neighbours, and to about 0.03 electron. In our tests such counts followed large changes of a gradient, but not always those of about 10%.", "At Zr and Nb, a coarser mesh of k-points may change the gradient by up to a quarter, or by 0.04 × 10²¹ V/m² where it is small."]}, "run_times": {"this_property": ["r²SCAN single point with electric field gradients (8 atoms, 2,904 k-points): 8 s on 16 vCPUs (AMD EPYC).", "r²SCAN single point with electric field gradients (8 atoms, 1,280 k-points): 13 s on 4 vCPUs (AMD EPYC).", "r²SCAN single point (8 atoms, 648 k-points): 10 s on 4 vCPUs (AMD EPYC).", "Together these used 3.7 vCPU-minutes."]}}